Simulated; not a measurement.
{"formula": "Y2Ni3RuAs4", "space_group": "P-4m2", "property": "Mössbauer parameters", "of": {"nucleus": "99Ru"}, "method": {"name": "r²SCAN", "program": "dft", "known_error": "In our tests its isomer shifts missed 11 measured ones by 0.06 mm/s on average, of a range of 1.9."}, "notes": ["The parameters are for atoms at rest. Velocities are for the γ ray of 89.4 keV. The coupling is eQVzz, for the excited level's tabulated quadrupole moment Q of +231 mb (Stone, IAEA, INDC(NDS)-0833, 2021).", "The hyperfine field rests on the calculated magnetic order, leaves out its orbital and dipolar parts, which can be as large, and isn't given as a value. In our tests on two oxides, with parallel spins, it was 0.9 and 2.9 times the measured one.", "The isomer shift is against Ru metal, from the density at the nucleus by a straight line that is fitted to the measured shifts of 11 sites. Four of those are complex ions, which we calculated in salts of our own choice. We haven't compared this nucleus's calculated couplings with measured ones.", "The gradients are those of the magnetic state, whose order, uneven filling of the orbitals or slight distortion can give a site a gradient or an asymmetry that the structure's symmetry forbids.", "The gradient at Ru depends on how its open d shell is filled, which spin–orbit coupling, left out here, can change. In our tests on four salts of Fe with nearly degenerate d orbitals, the splittings were mostly 1.6 to 3 times too large."], "caution": "The crystal's structure or ground state is in some doubt; see the notes after the results.", "values": {"sites": {"Ru": {"isomer_shift_mm_per_s": -0.53, "quadrupole_coupling_mm_per_s": -0.55, "Vzz_1e21_V_per_m2": -7.08, "asymmetry": 0, "Vzz_axis": "along c", "contact_hyperfine_field_T": null}}}, "structure": {"cell": {"a": 4.124, "c": 9.553}, "sites": [["Y", "2g", 0, 0.5, 0.2552], ["Ni", "1a", 0, 0, 0], ["Ni", "2g", 0, 0.5, 0.6193], ["Ru", "1b", 0.5, 0.5, 0], ["As", "1c", 0.5, 0.5, 0.5], ["As", "1d", 0, 0, 0.5], ["As", "2g", 0, 0.5, 0.8607]], "relaxed_in": "r²SCAN", "starting_structure": "a calculated one from the Alexandria database"}, "ground_state": {"method": "r²SCAN", "program": "dft", "energy_above_hull_meV_per_atom": 82, "magnetic_order": "ferromagnetic", "kind_of_order_is_decided_in_this_method": false}, "notes_on_the_results": {"notes": ["At Ru the calculation gives a contact hyperfine field of −1.9 T, counted as positive along the crystal's net spin moment.", "By Löwdin's projections, Ru's d orbitals hold 7.56 electrons, and dxy + dx²−y² − (dxz + dyz)/2 − dz² is −0.14, with z along the axis of Vzz. These counts move charge from anions to cations, so they compare only between sites with like neighbours, and to about 0.03 electron. A positive imbalance makes Vzz more positive, but uneven p orbitals, which aren't counted, often outweigh it.", "The remaining notes are on the crystal's structure and ground state.", "The magnetic order is undecided, since the lowest states are too close to rank with confidence. DFT often gives a metal weak moments that the real one lacks, so this one's may not be real."]}, "run_times": {"this_property": ["r²SCAN single point with electric field gradients, 2 runs (10 atoms, spin-polarised): 72 s (1,152 k-points) and 2.1 min (2,352 k-points) on 16 vCPUs (AMD EPYC).", "r²SCAN single point (10 atoms, 576 k-points, spin-polarised): 43 s on 16 vCPUs (AMD EPYC).", "Together these used 65 vCPU-minutes."]}}